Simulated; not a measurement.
{"property": "binding of a point defect to a dislocation", "host": "Si", "host_structure": "diamond-cubic", "dislocation": "90° Shockley partial", "burgers_vector": "1/6⟨112⟩, 2.22 Å long", "line": "⟨110⟩", "glide_plane": "{111}", "form": "glide set, with the single-period reconstruction, which in r²SCAN lies 0.06 eV/Å above the lowest form found", "defect": "interstitial Be", "series": ["Interstitials at the 90° Shockley partial (single period) in Si, by defect", "Interstitial Be at the dislocations of Si, by dislocation", "Interstitial Be at the 90° Shockley partial (single period) in diamond-cubic elements, by host"], "definition": "The defect's energy in the perfect crystal less that at its best place found at the core, each over the same cell without it, so that a positive value means attraction. The defect is defined by the atoms added and removed, and may take any shape. The main value has the Fermi level at the middle of each method's own gap, and on each side the charge that HSE06 makes stable there, among those found. The cores' own bands keep their filling.", "cell": "A periodic cell of 576 atoms, 15.4 Å long along the line, has two straight dislocations of opposite sign, joined by a ribbon of intrinsic stacking fault. Each lies 19 Å from the nearest other, and the cell was strained to cancel its mean stress, except along the line. One dislocation takes the defect.", "method": "Plane-wave PAW DFT in our DFT code, at 0 K, with no vibrations or spin–orbit coupling. Every run has a cutoff of 330 eV (the middle of its fade, and below the program's default for many elements) and Gaussian smearing of 0.01 eV. r²SCAN relaxed the structures, at its own lattice. The values in HSE06 and a dielectric-dependent r²SCAN hybrid (8.5% exact exchange, which is 1/ε∞ in r²SCAN) are single points on those. Each supercell's energy follows our DFT code's search for lower electronic states, magnetic ones included. The reference is a perfect supercell of 576 atoms with the same length along the line. Forces are under 0.02 eV/Å, at the k-point (¼, ¼, ¼). Charged cells have Kumagai and Oba's correction, with r²SCAN's static permittivity (a mean of 11.7), and the two cells are aligned by the potential at the atoms farthest from the cores. A charge counts only where our own test finds its carriers bound to the defect, and not spread through the cell or along a core. A carrier that only a hybrid's own relaxation would trap is missed.", "search": "At the core the learned potential PET-MAD made 96 relaxations, from unlike hollows and other places and from random leaps. At each charge of the main search another learned potential relaxed 76 starts. In 240 more in all, the interstitial had changed places with a near atom. DFT relaxed 33 structures: the lowest of those, and at other charges its own lowest. The perfect crystal was searched likewise, with 10 in DFT.", "known_errors": "This kind of calculation missed its small check against measurements. In Si, r²SCAN binds neutral O 44% and neutral B 90% more strongly than measured, and neutral Au 53% more weakly, though measurements average over sites. A weaker check of sites, mostly against images of nitride alloys, passed with 9 of 10: in eight cases in GaN, AlN and diamond (four from one experiment) r²SCAN puts the solute on the observed side of the core, as its size alone would, and in GaN it picks the dislocation that gathers more Al, but not the one that gathers more Mg. Binding energies in other hosts, and the charge levels, are unchecked. In 15 repeats, a cell with 1.8 times the atoms changed r²SCAN's binding by 0.025 eV (3%) on average, and by up to 0.08 eV (20%) for a charged dopant in GaAs. In 5, a longer line changed it by 0.016 eV (1%) on average. In 29 random cases, two searches from different seeds, one twice as wide and neither with exchanges of atoms, gave main values within 0.05 eV in 25. For a vacancy and an interstitial in SiC they differed by 0.6 and 0.7 eV (19 and 66%). In 6 cases the energy at some charge differed by over 0.1 eV, so the other charges and the levels are less sure. On 67 bindings in 14 semiconductors, r²SCAN in VASP differed by 0.024 eV (2%) on average, and at most by 0.18 eV (43%), for Cu in InP. That leaves out five in which VASP ended in another spin state, and those in which it gave no value. In 58 tests of r²SCAN, PBEsol and RPBE on small cells, these settings gave forces within 0.5% of those at 600 eV with the default cores.", "doubts": ["Some of these results are doubtful; see the notes after them."], "charge": {"at_the_core": 0, "in_the_perfect_crystal": 1}, "binding_energy_eV": {"r²SCAN": 1.11, "HSE06": 1.11, "dielectric-dependent r²SCAN hybrid": 1.15}, "agreement": "All find attraction. They span 0.04 eV, or 4% of their mean size.", "by_charge": {"+2": {"r²SCAN at the core": "7 Si at 2.15–2.50 Å, 0.0 μB", "r²SCAN in the perfect crystal": "10 Si at 2.40–2.76 Å, 0.0 μB", "binding_eV": {"r²SCAN": 0.56, "HSE06": 0.58}}, "+1": {"r²SCAN at the core": "7 Si at 2.21–2.69 Å, 1.0 μB", "r²SCAN in the perfect crystal": "6 Si at 2.29–2.30 Å, 1.0 μB", "binding_eV": {"r²SCAN": 0.72, "HSE06": 0.73}}, "0": {"r²SCAN at the core": "4 Si at 2.13–2.35 Å, 0.0 μB", "r²SCAN in the perfect crystal": "10 Si at 2.39–2.74 Å, 0.0 μB", "binding_eV": {"r²SCAN": 1.27, "HSE06": 1.42}}, "−1": {"r²SCAN at the core": "5 Si at 2.12–2.63 Å, 1.0 μB, but not stable while the clean core is neutral, so the core itself may hold these carriers", "r²SCAN in the perfect crystal": "not calculated"}, "−2": {"r²SCAN at the core": "5 Si at 2.20–2.56 Å, 0.0 μB, but not stable while the clean core is neutral, so the core itself may hold these carriers", "r²SCAN in the perfect crystal": "leaves electrons in a band"}}, "charge_levels": {"about": "Transitions between the charges that count, in eV above the perfect crystal's valence edge, so with no shallow, hydrogen-like ones. HSE06 has only the charges that r²SCAN makes stable in or near its gap, at the core or in the crystal. The core's are given only within the window in which the clean core stays neutral, as judged by the clean array's bands and by opening a bond to trap two carriers.", "r²SCAN": {"crystal's_gap": 0.77, "in_the_perfect_crystal": {"+2/+1": 0.14, "+1/0": 0.55}, "window": [0.08, 0.59], "at_the_core": "none found", "binding_eV_with_the_Fermi_level_at_the_window's_ends": [0.75, 1.27]}, "HSE06": {"crystal's_gap": 1.15, "in_the_perfect_crystal": {"+2/+1": 0.42, "+1/0": 0.89}, "window": [0.1, 0.98], "at_the_core": {"+2/0": 0.23}, "binding_eV_with_the_Fermi_level_at_the_window's_ends": [0.58, 1.42]}}, "by_place": {"about": "r²SCAN's binding at each unlike place that it relaxed, with the charge +2 there and in the perfect crystal. It leaves out 1 where the defect didn't hold that charge or the other dislocation changed, which may be lower.", "columns": ["x from the core's middle (Å)", "y", "the clean site's volume (% over the crystal's)", "nearest atoms", "binding (eV)"], "rows": [[2.7, -1.6, -1.6, "7 Si at 2.15–2.50 Å", 0.56], [-0.6, -1.5, -1.7, "8 Si at 2.21–2.71 Å", 0.45], [2.5, -1.1, -1.7, "6 Si at 2.26–2.65 Å", 0.43], [0.9, -0.9, -0.9, "5 Si at 2.26–2.35 Å", 0.35], [0.0, 1.0, 2.1, "8 Si at 2.32–2.87 Å", 0.31]]}, "structures_in_r²SCAN": {"about": "Of the main states. Atoms are given in Å from the guest, with z along the line, and at the core y normal to {111}. The crystal's nearest neighbours are 2.36 Å apart. An interstitial's clean site is the six nearest atoms of the clean cell. A Löwdin charge depends on its basis, and suits only a comparison of the two places.", "clean_core": {"period_ang": 3.85, "in_7.70_ang_of_line": {"rings_of_3_4_5_or_7_atoms": {"5": 2, "7": 6}, "atoms_without_their_four_usual_neighbours": {}}, "shortest_and_longest_bonds_ang": {"Si–Si": [2.31, 2.45]}, "least_and_greatest_bond_angle_deg": [97, 134]}, "at_the_core": {"ang_from_the_core's_middle": 2.7, "side": "level with its middle", "clean_site's_Voronoi_volume_percent_over_the_crystal's": -0.1, "electron's_potential_energy_at_the_clean_site_over_the_far_atoms'_eV": -0.06, "nearest_atoms": "4 Si at 2.13–2.35 Å", "host_atoms_that_moved_over_0.3_bonds": 4, "Lowdin_charge_e": 1.37, "moment_added_to_the_cell_muB": 0.0, "atoms": ["Be 0.00 0.00 0.00", "Si -1.90 0.73 -0.64", "Si -0.23 -0.37 2.10", "Si 2.05 -0.37 -0.59", "Si -0.72 -0.35 -2.21", "Si -0.83 -2.60 1.48", "Si -1.14 2.95 -0.56", "Si 3.02 0.53 1.36", "Si 0.15 -3.46 -0.48", "Si 2.32 -2.68 -0.55", "Si -0.91 -2.67 -2.40", "Si 1.90 -0.42 3.18", "Si 1.25 3.58 -0.54", "Si 3.03 0.59 -2.47", "Si -1.73 0.58 3.58", "Si 2.48 2.85 1.39", "Si -3.99 -0.23 -0.66"]}, "in_the_perfect_crystal": {"nearest_atoms": "6 Si at 2.29–2.30 Å", "host_atoms_that_moved_over_0.3_bonds": 0, "Lowdin_charge_e": 1.52, "moment_added_to_the_cell_muB": 1.0, "guest's_Hirshfeld_moment_muB": 0.21, "charge_correction_eV": 0.07, "atoms": ["Be 0.00 0.00 0.00", "Si -1.17 1.97 0.00", "Si -0.04 -1.21 -1.95", "Si -0.04 -1.21 1.95", "Si 1.18 -1.97 0.00", "Si 0.05 1.21 -1.95", "Si 0.05 1.21 1.95", "Si -3.35 -1.18 0.00", "Si 3.36 1.19 0.00", "Si -3.38 1.17 0.00", "Si -2.26 -1.98 -1.93", "Si -2.27 -1.98 1.93", "Si 2.27 1.99 1.93", "Si 2.27 1.99 -1.93", "Si 3.39 -1.17 0.00"]}}, "notes_on_the_results": {"doubts": ["With the guest taken out again, the dislocation relaxed up to 0.42 eV below the clean cell in r²SCAN. In every method such a fall is taken off the binding of each state whose core has changed in that way, which for the main one is 0.33 eV in r²SCAN, 0.33 eV in HSE06 and 0.34 eV in the dielectric-dependent r²SCAN hybrid. A state that is only about halfway there is unsure by the whole fall, and a level includes any difference between its two charges' falls."]}, "run_times": ["r²SCAN relaxation of the host alone in the dipole's cell, with a search for lower electronic states, in our DFT code (576 atoms): 340 s on 32 vCPUs (AMD EPYC).", "a search of a defect's sites and shapes, with the learned potential PET-MAD, 2 runs (576 atoms): 222 to 394 s each on 16 vCPUs (Intel Xeon).", "r²SCAN relaxation of the defect in the dipole's cell, with a search for lower electronic states, in our DFT code, 33 runs (577 atoms): 26 to 197 s each on one H100.", "relaxations with a learned potential, and not DFT, 16 runs (577 atoms): 4 to 21 s each on one shared H100.", "r²SCAN relaxation of the host after the guest has left, in the dipole's cell, with a search for lower electronic states, in our DFT code, 8 runs (576 atoms): 25 to 33 s each on one H100.", "HSE06 single point of the defect in the dipole's cell, with a search for lower electronic states, in our DFT code, 5 runs (577 atoms): 45 to 57 s each on one H100.", "HSE06 single point of the host alone in the dipole's cell, with a search for lower electronic states, in our DFT code (576 atoms): 47 s on one H200.", "HSE06 single point of the host after the guest has left, in the dipole's cell, with a search for lower electronic states, in our DFT code (576 atoms): 45 s on one H100.", "r²SCAN relaxation of carriers that the clean core traps, in the dipole's cell, with a search for lower electronic states, in our DFT code, 2 runs (576 atoms): 328 to 1,663 s each on 32 vCPUs (AMD EPYC).", "dielectric-dependent r²SCAN hybrid single point of the defect in the dipole's cell, with a search for lower electronic states, in our DFT code (577 atoms): 60 s on one H100.", "dielectric-dependent r²SCAN hybrid single point of the host alone in the dipole's cell, with a search for lower electronic states, in our DFT code (576 atoms): 59 s on one H200.", "dielectric-dependent r²SCAN hybrid single point of the host after the guest has left, in the dipole's cell, with a search for lower electronic states, in our DFT code (576 atoms): 59 s on one H100.", "r²SCAN relaxation of the host alone in the perfect supercell, with a search for lower electronic states, in our DFT code (576 atoms): 321 s on 32 vCPUs (AMD EPYC).", "r²SCAN relaxation of the defect in the perfect supercell, with a search for lower electronic states, in our DFT code, 10 runs (577 atoms): 25 to 111 s each on one H100.", "HSE06 single point of the defect in the perfect supercell, with a search for lower electronic states, in our DFT code, 3 runs (577 atoms): 46 to 51 s each on one H100.", "HSE06 single point of the host alone in the perfect supercell, with a search for lower electronic states, in our DFT code (576 atoms): 47 s on one H100.", "dielectric-dependent r²SCAN hybrid single point of the defect in the perfect supercell, with a search for lower electronic states, in our DFT code (577 atoms): 67 s on one H100.", "dielectric-dependent r²SCAN hybrid single point of the host alone in the perfect supercell, with a search for lower electronic states, in our DFT code (576 atoms): 56 s on one H200."]}